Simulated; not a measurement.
{"formula": "Yb3AuO6", "space_group": "P-1", "property": "electric field gradients and quadrupole couplings", "method": {"name": "r²SCAN", "program": "dft", "known_error": "These runs use the DFT code's usual PAW data, as the ground state did."}, "notes": ["The gradients are for atoms at rest. Vzz is the tensor's principal value of largest size. A coupling is the size of eQVzz/h, for the isotope's tabulated quadrupole moment Q (Stone, IAEA, INDC(NDS)-0833, 2021). A site's number counts its element's sites in the structure's order.", "Spin–orbit coupling is left out, which can move the gradients at and beside Yb and Au. In our tests it moved some heavy elements' by next to nothing, and Bi's in Bi₂Se₃ by over half.", "The gradients are those of the magnetic state, whose order, uneven filling of the orbitals or slight distortion can give a site a gradient or an asymmetry that the structure's symmetry forbids. Where it makes a site's atoms differ, the largest is given. An NQR line leaves out the hyperfine field of that order, which would split it.", "The remaining notes are on the crystal's structure and ground state.", "r²SCAN binds trivalent Yb too weakly, by about 0.6 eV for each Yb atom beyond its usual error, and divalent YbCl₂ by 0.4, in our tests against measurement. It also puts Yb's filled 4f levels too high, which narrows the gap of a compound of divalent Yb or closes it.", "Beside the open 4f shell of trivalent Ce, Eu or Yb, the gap in r²SCAN usually opens at the 4f levels, and was 4 to 8 times too narrow in our tests on five oxides.", "With spin–orbit coupling a gap in r²SCAN is usually too narrow, so it needn't be nearer the real one than the gap without.", "r²SCAN can choose the wrong magnetic order, or give one to a crystal that really has none."], "caution": "Some of these results are doubtful; see the notes after them.", "structure": {"cell": {"a": 3.513, "b": 5.464, "c": 6.934, "alpha": 89.83, "beta": 77.19, "gamma": 88.88}, "sites": [["Yb", "1a", 0, 0, 0], ["Yb", "2i", 0.3868, 0.5305, 0.264], ["Au", "1b", 0, 0, 0.5], ["O", "2i", 0.1268, 0.2025, 0.7154], ["O", "2i", 0.1686, 0.6824, 0.6056], ["O", "2i", 0.4781, 0.2558, 0.03]], "relaxed_in": "r²SCAN", "starting_structure": "a guess, made by putting other elements into another crystal's structure, and relaxing or resizing it with learned potentials"}, "values": {"sites": {"Yb1": {"Vzz_1e21_V_per_m2": null}, "Yb2": {"Vzz_1e21_V_per_m2": null}, "Au": {"Vzz_1e21_V_per_m2": 12.7, "asymmetry": 0.51, "Vzz_axis": "at 84° to its shortest bond (to O)", "isotope": "197Au", "quadrupole_coupling_size_MHz": 168, "highest_NQR_line_MHz": 87.4}, "O1": {"Vzz_1e21_V_per_m2": 12.5, "asymmetry": 0.11, "isotope": "17O", "quadrupole_coupling_size_MHz": 7.74, "highest_NQR_line_MHz": 2.32}, "O2": {"Vzz_1e21_V_per_m2": 12.5, "asymmetry": 0.27, "isotope": "17O", "quadrupole_coupling_size_MHz": 7.73, "highest_NQR_line_MHz": 2.28}, "O3": {"Vzz_1e21_V_per_m2": -0.63, "asymmetry": 0.92, "isotope": "17O", "quadrupole_coupling_size_MHz": 0.393, "highest_NQR_line_MHz": 0.105}}}, "ground_state": {"method": "r²SCAN", "program": "dft", "energy_above_hull_meV_per_atom": 0, "magnetic_order": "antiferromagnetic", "kind_of_order_is_decided_in_this_method": false}, "notes_on_the_results": {"notes": ["In 10²¹ V/m², Vzz comes out as +22.6 (asymmetry 0.19) at Yb1 and +4.25 (asymmetry 0.91) at Yb2. That isn't given as a value, since the f shell may be partly filled, and this calculation can't be relied on for which of its orbitals are filled.", "By Löwdin's projections in the DFT code, Au's d orbitals hold 9.00 electrons, and dxy + dx²−y² − (dxz + dyz)/2 − dz² is −0.67, with z along the axis of Vzz. These counts move charge from anions to cations, so they compare only between sites with like neighbours, and to about 0.03 electron. A positive imbalance makes Vzz more positive, but uneven p orbitals, which aren't counted, often outweigh it.", "The gradient at Au is less sure than the known error says. Those of linear gold(I) were 11 to 38% too small, and those of square-planar gold(III) up to 1.9 mm/s off, most of all where the measured one is near zero.", "Where the asymmetry is near 1, Vzz's sign and axis say little.", "The remaining notes are on the crystal's structure and ground state.", "The magnetic order is undecided, since the lowest states are too close to rank with confidence.", "The gap depends on the order: in r²SCAN and on the same k-points, another state, with a net moment of 3.0 μB per formula unit, has a gap that is 0.10 eV narrower."]}, "run_times": {"this_property": ["r²SCAN single point with electric field gradients (20 atoms, 176 k-points, spin-polarised): 49 s on 16 vCPUs (Intel Xeon).", "r²SCAN single point (20 atoms, 176 k-points, spin-polarised): 1.8 min on 16 vCPUs (AMD EPYC).", "Together these used 41 vCPU-minutes."]}}